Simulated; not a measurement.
{"formula": "AuSn3As2", "space_group": "Immm", "property": "orbital make-up of the electronic states", "method": {"name": "r²SCAN, with Löwdin's projections of the states", "program": "our DFT code", "known_error": "In our tests on 61 crystals, our DFT code and VASP agreed within 0.05 eV on a centre and 1 point on a share nine times in ten, but another choice of orbitals often changes a share by 10 to 60% of itself, and typically moves a centre by 0.1 eV, or by 0.3 for an early metal's d and 0.7 for a metal's p."}, "notes": ["Our DFT code projects the states on free atoms' orbitals, made orthogonal by Löwdin's method, and our own script averages over energy, so counts and shares are approximate.", "A shell's centre is the mean energy of the middle 80% of its filled states, over all its element's atoms, and its marks are the means around their 10% and 90% points. Its count includes its share of the bonds, so a formally empty shell has one too.", "Energies are from the Fermi level, and states are counted down to −12 eV, or −17 for Sn 5s, Sn 5p, As 4s and As 4p. A shell may have gaps between its marks, so its centre is a mean and needn't be a level. Weight in a distant band can pull a mark far out, and the centre too.", "Densities of states are of both spins, and are converged to about 5%, except beside narrow peaks and in dips. Those at the Fermi level are averaged over about 0.1 eV, so beside a steep edge they take in its tail.", "The rest of the states lies in shells that aren't named, such as most elements' outer s, or in no orbital, as between the atoms. Most metals' empty p shells aren't projected on, so their neighbours' counts and shares take in part of that weight.", "These states are calculated without spin–orbit coupling, which would split Au 5d and Sn 5p."], "values": {"filled_shells": {"Au 5d": {"electrons_per_atom": 9.6, "centre_eV": -4.77, "lower_mark_eV": -5.8, "upper_mark_eV": -3.6}, "Sn 5s": {"electrons_per_atom": 1.6, "centre_eV": -6.68, "lower_mark_eV": -10.3, "upper_mark_eV": -1.5}, "Sn 5p": {"electrons_per_atom": 2.3, "centre_eV": -3.69, "lower_mark_eV": null, "upper_mark_eV": -0.6}, "As 4s": {"electrons_per_atom": 1.7, "centre_eV": -10.72, "lower_mark_eV": -12.5, "upper_mark_eV": -5.0}, "As 4p": {"electrons_per_atom": 3.6, "centre_eV": -3.19, "lower_mark_eV": -7.5, "upper_mark_eV": -0.7}}, "states_at_the_fermi_level_per_eV_per_atom": 0.43, "mean_states_per_eV_per_atom_in_ranges_from_the_fermi_level": {"−1.5 to 0 eV": 0.45, "−0.3 to 0 eV": 0.47, "0 to 0.3 eV": 0.4, "0 to 1.5 eV": 0.35}, "shares_at_the_fermi_level_percent": {"Sn 5p": 40, "As 4p": 35, "Sn 5s": 13, "Au 5d": 3, "As 4s": 3, "the rest": 6}, "states_at_the_fermi_level_per_eV_per_atom_of_its_element": {"Au 5d": 0.075, "Sn 5s": 0.11, "Sn 5p": 0.34, "As 4s": 0.035, "As 4p": 0.45}}, "structure": {"cell": {"a": 3.999, "b": 5.713, "c": 12.335}, "sites": [["Au", "2a", 0, 0, 0], ["Sn", "2d", 0.5, 0, 0.5], ["Sn", "4j", 0.5, 0, 0.1664], ["As", "4i", 0, 0, 0.3304]], "relaxed_in": "r²SCAN", "starting_structure": "a calculated one from the Alexandria database"}, "ground_state": {"method": "r²SCAN", "program": "our DFT code", "energy_above_hull_meV_per_atom": 44, "magnetic_order": "none"}, "notes_on_the_results": {"notes": ["Part of Sn 5p lies far down, among the s bands, which pull its lower mark down to −10.2 eV, so that isn't given as a value.", "Within 1.5 eV of the Fermi level the density of states, per eV and atom and averaged over about 0.1 eV, is highest (0.48) at −0.20 eV. Within 1.5 eV of the Fermi level it is lowest (0.28) at +0.85 eV."]}, "run_times": {"this_property": ["Our DFT code, r²SCAN single point with density of states (6 atoms, 9×9×9 k-mesh, 17×17×17 k-mesh for the density of states): 23 s on 16 vCPUs (AMD EPYC)."]}}